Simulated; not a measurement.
{"formula": "YAg2GaS4", "space_group": "P1", "property": "point defect", "of": {"defect": "F on S's site", "site": ["S", "1a", 0.8793, 0.3556, 0.2738]}, "method": {"name": "HSE06 supercell at one k-point, with the atoms held where r²SCAN left them after a search in PBEsol, and corrected for its size", "program": "VASP 6.6.1, with our DFT code for the band gap and the permittivities, and pydefect 0.10.1 for the correction"}, "notes": ["Only the nearest neighbours are listed, so longer bonds may be left out.", "The remaining notes are on the crystal's structure and ground state.", "r²SCAN puts Cu's and Ag's filled d levels too high, so such a compound's gap is typically 0.6 to 1.1 eV too narrow, and can close."], "caution": "Some of these results are doubtful; see the notes after them.", "structure": {"cell": {"a": 7.535, "b": 7.786, "c": 7.801, "alpha": 103.25, "beta": 109.99, "gamma": 112.96}, "sites": [["Ag", "1a", 0, 0, 0], ["Ag", "1a", 0.2212, 0.9388, 0.4368], ["Ag", "1a", 0.4782, 0.1818, 0.1636], ["Ag", "1a", 0.7244, 0.4127, 0.9578], ["Y", "1a", 0.3793, 0.5927, 0.9736], ["Y", "1a", 0.8565, 0.0787, 0.4417], ["Ga", "1a", 0.4332, 0.5495, 0.5205], ["Ga", "1a", 0.9695, 0.5799, 0.5732], ["S", "1a", 0.2873, 0.372, 0.1832], ["S", "1a", 0.3479, 0.3088, 0.6533], ["S", "1a", 0.3521, 0.7784, 0.6914], ["S", "1a", 0.4241, 0.8868, 0.2559], ["S", "1a", 0.812, 0.7776, 0.6268], ["S", "1a", 0.8255, 0.7899, 0.1558], ["S", "1a", 0.8793, 0.3556, 0.2738], ["S", "1a", 0.929, 0.3911, 0.7578]], "relaxed_in": "r²SCAN", "starting_structure": "a calculated one from the Alexandria database"}, "values": {"host_band_gap_eV": 1.76, "stable_charges": [1, -1], "transition_levels": [{"charges": "+1/-1", "above_valence_band_eV": 1.39, "below_conduction_band_eV": 0.37}]}, "ground_state": {"method": "r²SCAN", "program": "our DFT code", "energy_above_hull_meV_per_atom": 92, "magnetic_order": "none"}, "notes_on_the_results": {"notes": ["Charges from +1 to −1 were calculated, in a supercell of 64 atoms whose images lie 12.2 Å apart. There, at one mean-value k-point, away from Γ, VASP relaxed 15 defect structures with PBEsol, and then, with r²SCAN, the best at each charge that the defect held. A relaxation stops, often at its first step in the second functional, once it is predicted to gain under 4 meV more in the first or 8 meV in the second, and that gain is counted. One that runs out of steps may have up to 50 meV left. The size correction (after Kumagai and Oba) uses a static permittivity of 10.6 to 13.5 by axis. Of three sites it is on the one that is lowest at a charge of +1, by 0.08 and 0.09 eV in PBEsol. Its other charges were started only there, and on another site its levels may differ. Of the eight sites that S has, only three were calculated.", "VASP then ran HSE06 on four of the defect's structures and on the perfect cell, with the atoms held. Those are the states that were stable in r²SCAN or might become so, and the hybrid hasn't tested any other charge. The valence-band top is the perfect cell's highest level, moved by r²SCAN's step from its k-point to the true top, and the gap of 1.8 eV is HSE06's by our DFT code.", "As the Fermi level rises through the gap, the defect's charge goes from +1 to −1. (+1/−1) lies 1.39 eV above the valence-band top and 0.37 eV below the conduction-band bottom. It takes more than one electron at once (negative U), and there the charge 0 lies 0.34 eV higher by a hydrogen-like estimate.", "Counting from the valence-band top, the study from r²SCAN's energies, in the same gap, has (+1/−1) at 1.29 eV.", "At a charge of +1, it has 1 Ga at 1.96 Å and 1 Y at 2.28 Å, where S had 1 Ga at 2.26 Å, 2 Ag at 2.49 to 2.56 Å and 1 Y at 2.75 Å (of which 2 Ag are now 2.79 to 3.86 Å away), and lies 0.8 Å off the site. At a charge of −1, it has 1 Y at 2.10 Å and 1 Ga at 2.17 Å, where S had 1 Ga at 2.26 Å, 2 Ag at 2.49 to 2.56 Å and 1 Y at 2.75 Å (of which 2 Ag are now 3.13 to 3.16 Å away), and lies 1.4 Å off the site, and one Ag atom has moved 1.1 Å off its site.", "At a charge of −1 at least one starting structure didn't settle, or rearranged the whole cell, and is left out."], "on_the_method": {"known_error": "Twenty donors' levels were 0.13 eV from measured ones on average, but the eight deeper than 0.1 eV were 0.3 off and the worst 1.2."}}, "run_times": {"this_property": ["Our DFT code, r²SCAN single point (16 atoms, 3×3×3 k-mesh): 25 s on 4 vCPUs (Intel Xeon).", "Our DFT code, HSE06 single point (16 atoms, 48 k-points): 3.5 min on 32 vCPUs (Intel Xeon).", "Our DFT code, r²SCAN single point with band energies (16 atoms, 4×4×4 k-mesh, bands at 4 k-points): 21 s on 16 vCPUs (Intel Xeon).", "Our DFT code, r²SCAN DFPT Γ-point phonons, permittivity and Born charges with their ground state (16 atoms, 4×4×4 k-mesh, further k-points of its own for the field's response): 5.7 min on 16 vCPUs (Intel Xeon).", "pydefect, finite-size charge corrections, 19 runs: 2 to 3 s each on 4 vCPUs, summing to 47 s.", "Its runs, timed or not, include those on the perfect crystal, and the semilocal search for the defect's structures."]}}